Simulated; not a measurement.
{"formula": "BaSi(PO4)2", "space_group": "C2/m", "property": "point defect", "of": {"defect": "interstitial O"}, "method": {"name": "HSE06 supercell at one k-point, with the atoms held where r²SCAN left them after a search in PBEsol, and corrected for its size", "program": "VASP 6.6.1, with our DFT code for the band gap and the permittivities, and pydefect 0.10.1 for the correction", "known_error": "This sort of defect wasn't checked systematically, but donors' levels deeper than 0.1 eV were 0.3 eV from measured ones on average, and anion vacancies' 0.5 eV."}, "notes": ["Charges from +2 to −2 were calculated, in a supercell of 96 atoms whose images lie 10.5 Å apart. There, at one mean-value k-point, away from Γ, VASP relaxed 18 defect structures with PBEsol, and then, with r²SCAN, the best at each charge that the defect held. A relaxation stops, often at its first step in the second functional, once it is predicted to gain under 4 meV more in the first or 8 meV in the second, and that gain is counted. One that runs out of steps may have up to 50 meV left. The size correction (after Kumagai and Oba) uses a static permittivity of 7.1 to 9.3 by axis.", "Each charge's spin was chosen at a k-point that splits degenerate levels, and in PBEsol unless another came close there, so a higher one may be the true one. Only its likeliest places were calculated, so a lower one may have been missed. Only the nearest neighbours are listed, so longer bonds may be left out.", "The remaining notes are on the crystal's structure and ground state.", "The gap in r²SCAN is typically 20 to 30% too narrow, by our tests."], "caution": "Some of these results are doubtful; see the notes after them.", "structure": {"cell": {"a": 7.902, "b": 4.974, "c": 7.658, "beta": 94.73}, "sites": [["Ba", "2a", 0, 0, 0], ["Si", "2c", 0, 0, 0.5], ["P", "4i", 0.3658, 0, 0.6909], ["O", "4i", 0.2171, 0, 0.5524], ["O", "4i", 0.3203, 0, 0.8793], ["O", "8j", 0.0233, 0.2478, 0.3348]], "relaxed_in": "r²SCAN", "starting_structure": "a calculated one from the Open Quantum Materials Database"}, "values": {"host_band_gap_eV": 7.39, "stable_charges": [1, 0, -2], "further_charges_may_be_stable": true, "transition_levels": [{"charges": "+1/0", "above_valence_band_eV": 1.26, "below_conduction_band_eV": 6.13}, {"charges": "0/-2", "above_valence_band_eV": 3.38, "below_conduction_band_eV": 4.01}]}, "ground_state": {"method": "r²SCAN", "program": "our DFT code", "energy_above_hull_meV_per_atom": 0, "magnetic_order": "none"}, "notes_on_the_results": {"notes": ["VASP then ran HSE06 on four of the defect's structures and on the perfect cell, with the atoms held. Those are the states that were stable in r²SCAN or might become so, and the hybrid hasn't tested any other charge. The valence-band top is the perfect cell's highest level, moved by r²SCAN's step from its k-point to the true top, and the gap of 7.4 eV is HSE06's by our DFT code.", "As the Fermi level rises through the gap, the defect's charge goes from +1 to 0, then −2. (+1/0) lies 1.26 eV above the valence-band top and 6.13 eV below the conduction-band bottom. (0/−2) lies 3.38 eV above the valence-band top and 4.01 eV below the conduction-band bottom. It takes more than one electron at once, but there the charge −1 lies 0.08 eV higher, so near that a negative U isn't shown.", "Counting from the valence-band top, the study from r²SCAN's energies, in the same gap, has (+1/0) at 1.29 eV; (0/−2) at 3.34 eV.", "At a charge of −2, it has 1 P at 1.51 Å, and one P atom has moved 1.0 Å towards it. At a charge of 0, it has 1 O at 1.52 Å. At a charge of +1, with one unpaired electron and 66% of the atoms' spin on one O, it has 1 O at 1.35 Å.", "At a charge of 0, HSE06 leaves a force of 1.2 eV/Å, net of any in the perfect cell, on an atom, so that state might gain up to some tenths of an eV by relaxing.", "HSE06 often makes so wide a gap too narrow, by a few tenths of an eV or, in the widest, by over 2 eV, so levels may lie further from one edge or both than is given, and one just inside the true gap may be missed."]}, "run_times": {"this_property": ["Our DFT code, r²SCAN single point (12 atoms, 64 k-points): 7 s on 4 vCPUs (AMD EPYC).", "Our DFT code, HSE06 single point with band energies (12 atoms, 36 k-points, bands at 2 k-points): 30 s on 16 vCPUs (AMD EPYC).", "Our DFT code, r²SCAN single point with band energies (12 atoms, 147 k-points, bands at 4 k-points): 12 s on 4 vCPUs (AMD EPYC).", "Our DFT code, r²SCAN DFPT Γ-point phonons, permittivity and Born charges with their ground state (12 atoms, 64 k-points, further k-points of its own for the field's response): 18 s on 16 vCPUs (AMD EPYC).", "pydefect, finite-size charge corrections, 18 runs: 2 to 3 s each on 4 vCPUs (AMD EPYC), summing to 40 s.", "Its runs, timed or not, include those on the perfect crystal, and the semilocal search for the defect's structures."]}}